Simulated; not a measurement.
{"formula": "HgBeTe2", "space_group": "Pmc2_1", "property": "Raman spectrum", "method": {"name": "harmonic modes at Γ, from force constants by displacements in r²SCAN+rVV10, and Born charges and Raman tensors by perturbation theory in r²SCAN, with Placzek's formula for a powder's areas at 532 nm and 300 K, off resonance", "program": "The DFT code, with our own scripts for the modes, their symmetries and their areas", "known_error": "In our tests on 40 insulators, half of 110 measured Raman lines were met within 1.4%, and nine in ten within 7%; the line of largest area was the one that is measured strongest in 8 of 10 crystals (whose spectra we took from memory), and no efficiency was set against a measured one."}, "notes": ["Strongest means of largest area. Widths aren't calculated, and a narrow line may stand taller.", "Only a few kinds of bond are examined in naming a mode's motion, so it may also stretch others.", "Stability away from Γ wasn't calculated.", "The values leave out spin–orbit coupling.", "The remaining notes are on the crystal's structure and ground state.", "Without spin–orbit coupling, a narrow gap in r²SCAN+rVV10 of a compound of Sb, Te, Hg or Tl can be too wide as well as too narrow.", "With spin–orbit coupling a gap in r²SCAN+rVV10 is usually too narrow, so it needn't be nearer the real one than the gap without."], "caution": "Some of these results are doubtful; see the notes after them.", "values": {"lines_allowed_by_symmetry": 21, "strongest_line_cm-1": 134, "strongest_line_percent_of_area": 39, "strongest_line_efficiency_1e-9_per_cm_per_sr": 6200, "total_efficiency_1e-9_per_cm_per_sr": 16000, "lines": [{"frequency_cm-1": 23, "symmetry": "A2", "area_percent_of_strongest": null, "kinetic_energy_and_motion": "Hg 76%, Te 24%"}, {"frequency_cm-1": 29, "symmetry": "A1", "area_percent_of_strongest": null, "kinetic_energy_and_motion": "Hg 67%, Te 33%"}, {"frequency_cm-1": 40, "symmetry": "B1", "area_percent_of_strongest": null, "kinetic_energy_and_motion": "Te 59%, Hg 37%"}, {"frequency_cm-1": 49, "symmetry": "B2", "area_percent_of_strongest": null, "kinetic_energy_and_motion": "Hg 70%, Te 30%"}, {"frequency_cm-1": 53, "symmetry": "A2", "area_percent_of_strongest": 54, "kinetic_energy_and_motion": "Te 95%"}, {"frequency_cm-1": 70, "symmetry": "A1", "area_percent_of_strongest": 57, "kinetic_energy_and_motion": "Te 65%, Hg 31%"}, {"frequency_cm-1": 97, "symmetry": "B2", "area_percent_of_strongest": 4, "kinetic_energy_and_motion": "Te 52%, Hg 46%"}, {"frequency_cm-1": 120, "symmetry": "A2", "area_percent_of_strongest": "<1", "kinetic_energy_and_motion": "Te 76%, Hg 24%"}, {"frequency_cm-1": 123, "symmetry": "B1", "area_percent_of_strongest": 2, "kinetic_energy_and_motion": "Te 80%, Hg 20%"}, {"frequency_cm-1": 124, "symmetry": "A1", "area_percent_of_strongest": 3, "kinetic_energy_and_motion": "Te 56%, Hg 43%"}, {"frequency_cm-1": 134, "symmetry": "A1", "area_percent_of_strongest": 100, "kinetic_energy_and_motion": "Te 97%"}, {"frequency_cm-1": 135, "symmetry": "B2", "area_percent_of_strongest": 3, "kinetic_energy_and_motion": "Te 76%, Hg 24%"}, {"frequency_cm-1": 138, "symmetry": "B2", "area_percent_of_strongest": 1, "kinetic_energy_and_motion": "Te 92%"}, {"frequency_cm-1": 151, "symmetry": "A1", "area_percent_of_strongest": 20, "kinetic_energy_and_motion": "Te 86%"}, {"frequency_cm-1": 155, "symmetry": "B2", "area_percent_of_strongest": 1, "kinetic_energy_and_motion": "Te 91%"}, {"frequency_cm-1": 377, "symmetry": "B1", "area_percent_of_strongest": "<1", "kinetic_energy_and_motion": "Be 93%; stretches Be–Te"}, {"frequency_cm-1": 385, "symmetry": "A2", "area_percent_of_strongest": 2, "kinetic_energy_and_motion": "Be 95%; stretches Be–Te"}, {"frequency_cm-1": 425, "symmetry": "A1", "area_percent_of_strongest": "<1", "kinetic_energy_and_motion": "Be 94%; stretches Be–Te"}, {"frequency_cm-1": 428, "symmetry": "A1", "area_percent_of_strongest": 2, "kinetic_energy_and_motion": "Be 97%; stretches Be–Te"}, {"frequency_cm-1": 431, "symmetry": "B2", "area_percent_of_strongest": "<1", "kinetic_energy_and_motion": "Be 97%; stretches Be–Te"}, {"frequency_cm-1": 469, "symmetry": "B2", "area_percent_of_strongest": 3, "kinetic_energy_and_motion": "Be 97%; stretches Be–Te"}], "optical_modes_by_where_symmetry_allows_them": {"Raman": "4A2", "Raman and infrared": "7A1 + 3B1 + 7B2"}, "mean_electronic_permittivity": 9.27}, "structure": {"cell": {"a": 4.214, "b": 7.481, "c": 7.079}, "sites": [["Hg", "2a", 0, 0.1721, 0], ["Be", "2b", 0.5, 0.343, 0.4889], ["Te", "2a", 0, 0.19, 0.3944], ["Te", "2b", 0.5, 0.3668, 0.8352]], "relaxed_in": "r²SCAN+rVV10", "starting_structure": "a calculated one from the Alexandria database"}, "ground_state": {"method": "r²SCAN+rVV10", "program": "dft", "energy_above_hull_meV_per_atom": 36, "magnetic_order": "none"}, "notes_on_the_results": {"notes": ["Its lines under 50 cm⁻¹ aren't counted among the strongest, in the shares or in the efficiencies. They lie close to the laser's own line, and their areas go nearly as the inverse square of an unsure frequency. As calculated, and in percent of the strongest line above 50 cm⁻¹, those areas are 95 at 23, 28 at 29, 39 at 40 and 2 at 49 cm⁻¹.", "In the vibration at 134 cm⁻¹, with the largest move of an atom taken as 0.1 Å, the first-order changes of length include +0.04 to +0.05 Å for Be–Te (2.43 to 2.49 Å long, and changing most at 2.46) and −0.10 to −0.03 Å for Hg–Te (2.80 to 2.81 Å long).", "For the three strongest lines above 50 cm⁻¹, the sites with at least 15% of the kinetic energy are: Te1 (63%) and Te2 (33%) in the A1 line at 134 cm⁻¹; Te2 (62%) and Hg (31%) in the A1 line at 70 cm⁻¹; Te1 (95%) in the A2 line at 53 cm⁻¹. An element's sites are numbered in the structure's order.", "With a least direct gap of only 1.10 eV in r²SCAN+rVV10, the Raman strengths are rough, and in our test a gap of 1.2 eV gave ZnO the wrong strongest line. They grow fast as a gap narrows, so any error in the gap shows in them, and a laser of 2.33 eV that is near the real gap, or above it, gives other strengths, by resonance.", "Polar modes are given at their transverse frequencies, with only the Raman area that is scattered within about 15 cm⁻¹ of those. Their longitudinal and oblique waves scatter at other frequencies, up to 479 cm⁻¹, and are left out of the lines, the total and the shares."]}, "run_times": {"this_property": ["r²SCAN+rVV10 finite-difference Γ-point phonons with their ground state (8 atoms, 108 k-points): 87 s on 16 vCPUs (Intel Xeon).", "r²SCAN DFPT permittivity and Born charges with their ground state (8 atoms, 108 k-points, 500-point k-mesh for the density and further k-points of its own for the field's response): 64 s on 16 vCPUs (AMD EPYC).", "r²SCAN DFPT Raman tensors and χ⁽²⁾ with their ground state (8 atoms, 72 k-points, 468-point k-mesh for the density and further k-points of its own for the field's response): 13 min on 16 vCPUs (Intel Xeon).", "Together these used 4.1 vCPU-hours."]}}